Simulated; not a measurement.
{"formula": "MgMnCrS4", "space_group": "C2/c", "property": "refractive index and optical absorption", "method": {"name": "r²SCAN by independent particles, moved to HSE06's gap, without excitons, local fields, phonons or spin–orbit coupling", "program": "dft", "known_error": "We have no test on magnets, and in our tests on 54 other crystals with direct gaps over 1.2 eV, it missed the refractive index measured below the gap by 3% on average."}, "notes": ["HSE06 can open a false gap in a magnetic chalcogenide, pnictide or intermetallic compound of V, Cr, Fe, Co or Ni that is really a metal, or make a real gap far too wide: in one of our tests three times the measured one.", "The onsets share the error of HSE06's gap. In our tests on 44 magnetic insulators of 3d metals, HSE06 missed the measured gap, mostly an edge of absorption, by 0.7 eV on average, and was usually too wide.", "Coordinates of k are in the reciprocal axes of the conventional cell.", "The remaining notes are on the crystal's structure and ground state.", "r²SCAN can choose the wrong magnetic order, or give one to a crystal that really has none."], "caution": "Some of these results are doubtful; see the notes after them.", "structure": {"cell": {"a": 9.916, "b": 10.181, "c": 7.207, "beta": 132.79}, "sites": [["Mg", "4e", 0, 0.378, 0.25], ["Mn", "4c", 0.25, 0.25, 0], ["Cr", "4a", 0, 0, 0], ["S", "8f", 0.0087, 0.2366, 0.99], ["S", "8f", 0.224, 0.0123, 0.9604]], "relaxed_in": "r²SCAN", "starting_structure": "a calculated one from the Materials Project"}, "values": {"refractive_index_at_long_wavelengths": 3.2, "electronic_permittivity": 10.2, "refractive_index_at_589_nm": 2.78, "refractive_index_at_589_nm_by_polarisation": {"nearly perpendicular to the bc plane": 2.5, "at 7° from c": 2.76, "along b": 3.06}, "birefringence_at_long_wavelengths": 0.455, "birefringence_at_589_nm": 0.563, "abbe_number": null, "onset_of_direct_absorption_at_1_per_μm_eV": 0.92, "onset_above_band_gap_eV": 0.12, "onset_of_direct_absorption_at_10_per_μm_eV": 0.96, "direct_absorption_at_589_nm_per_μm": 3.3, "efficiency_of_an_ideal_solar_cell_0.5_μm_thick_by_direct_absorption_percent": 24.7}, "ground_state": {"method": "r²SCAN", "program": "dft", "energy_above_hull_meV_per_atom": 46, "magnetic_order": "antiferromagnetic"}, "notes_on_the_results": {"notes": ["Every transition is moved up by 0.70 eV, which makes the least direct gap 0.92 eV, as in HSE06. The band gap in HSE06 is 0.80 eV, and without phonons nothing is absorbed between the two.", "The transition across r²SCAN's least direct gap, at a point near k = (0.98, 0.04, −0.29), is weak: its Kane energy 2|p|²/m is 0.52 eV, as a mean over polarisations. No transition at that point up to 3.0 eV higher has a mean Kane energy of 1 eV. But absorption is strong just above that gap, so the transition across the least direct gap doesn't describe the edge.", "Some polarisation reaches 1 per μm at 0.92 eV, and at 1.00 eV all of them do, a spread of 0.08 eV. The first polarisation lies nearly perpendicular to the ab plane and the last along b, 90° apart.", "Up to 8 eV, the mean ε₂, smoothed, has peaks of 9.0 at 1.2 eV, 4.2 at 2.5 eV, 6.2 at 3.3 eV and 8.7 at 4.8 eV.", "Light of 589 nm lies above the direct gap, so the index there is the real part of a complex one, which we haven't tested and which can change fast with the wavelength. The mean index rises by 0.3234 from 656 to 486 nm, for an Abbe number of 5.6, which doesn't count, since the crystal absorbs at or near those wavelengths.", "Sunlight (AM1.5G) offers 54.5 mA/cm² above the band gap of 0.80 eV, of which a film 500 nm thick on a mirror, with no reflection at its front, absorbs 52.0 by direct transitions. With only the radiative loss of a perfect absorber with that gap, a film's efficiency would be 24.7%. That is as uncertain as the absorption near the edge.", "The shift exceeds the gap that it corrects, so the strength of the absorption near the edge is uncertain. Where that absorption is strong, the index is uncertain too, even at long wavelengths. In a magnet one shift for all transitions is crude, and those within an ion's own shell, which colour many such crystals, are missing.", "The remaining notes are on the crystal's structure and ground state.", "The crystal's relaxation began in space group Imma with 14 atoms in the primitive cell, and didn't keep that symmetry.", "Against the structure on which the magnetic orders were first compared, the lowest one's relaxation strains the crystal by up to 4.0% and shifts atoms by up to 0.11 Å.", "Calculated moments can open a gap as narrow as this crystal's in one that is really a metal, as r²SCAN's do in TaSe₂, though a real gap may also be wider."]}, "run_times": {"this_property": ["HSE06 single point with band energies, 4 runs (14 atoms, 3×3×3 k-mesh, spin-polarised): from 41 s (bands at 5 k-points) to 73 s (bands at 15 k-points) on 16 vCPUs (AMD EPYC), summing to 4.0 min.", "PBEsol+U single point, 6 runs (14 atoms, 2×2×2 k-mesh, spin-polarised): 8 to 17 s each on 4 vCPUs (AMD EPYC), summing to 75 s.", "PBEsol+U search for the lowest filling of the orbitals (14 atoms, 2×2×2 k-mesh, spin-polarised, light settings): 27 s on 4 vCPUs (AMD EPYC).", "HSE06 single point with band energies (14 atoms, 3×3×3 k-mesh, bands at 7 k-points, spin-polarised): 7.0 min on 16 vCPUs (AMD EPYC).", "r²SCAN single point with independent-particle optics, 2 runs (14 atoms, 144 k-points, spin-polarised): 51 s (1 k-point for the optics, 38 empty bands) and 56 min (73 empty bands) on 16 vCPUs (AMD EPYC).", "Together these used 18 vCPU-hours."]}}